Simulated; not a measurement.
{"formula": "GeS2", "space_group": "Ibam", "property": "effective masses", "method": {"name": "r²SCAN+rVV10 without spin–orbit coupling or phonons, as the bare bands' conductivity masses, averaged over each edge's carriers at 300 K", "program": "The DFT code and BoltzTraP2 26.3.1", "known_error": "In our tests against HSE06 with spin–orbit coupling, r²SCAN's mean masses were 8% off for the electrons of 12 semiconductors and 13% off for the holes of nine, which were mostly too light."}, "notes": ["A carrier's mass is the harmonic mean over directions.", "The distance to the next band is the least at one k-point, among the states within 0.1 eV of the edge.", "Coordinates of k are in the reciprocal axes of the conventional cell.", "The remaining notes are on the crystal's structure and ground state.", "The gap in r²SCAN+rVV10 is typically 20 to 30% too narrow, by our tests."], "caution": "The crystal's structure or ground state is in some doubt; see the notes after the results.", "values": {"electron_mass_mₑ": 0.65, "electron_masses_by_direction_mₑ": {"along b": 0.54, "along a": 0.7, "along c": 0.73}, "electron_density_of_states_mass_mₑ": 0.64, "effective_density_of_conduction_states_at_300_K_per_cm3": 1.3e+19, "conduction_bottom_at": "zone-boundary point k = (0, 1, 0)", "distance_to_the_next_conduction_band_eV": 1.76, "hole_mass_mₑ": 2.2, "hole_masses_by_direction_mₑ": {"along c": 1.9, "along a": 1.9, "along b": 3.1}, "hole_density_of_states_mass_mₑ": 3.3, "effective_density_of_valence_states_at_300_K_per_cm3": 1.5e+20, "valence_top_at": "near k = (0.64, 0, 0)", "distance_to_the_next_valence_band_eV": 0.35}, "structure": {"cell": {"a": 5.999, "b": 8.789, "c": 5.859}, "sites": [["Ge", "4a", 0, 0, 0.25], ["S", "8j", 0.2075, 0.1283, 0]], "relaxed_in": "r²SCAN+rVV10", "starting_structure": "a calculated one from the Alexandria database"}, "ground_state": {"method": "r²SCAN+rVV10", "program": "dft", "energy_above_hull_meV_per_atom": 39, "magnetic_order": "none"}, "notes_on_the_results": {"notes": ["The remaining notes are on the crystal's structure and ground state.", "The crystal lies 39 meV per atom above another structure of this formula, a measured one (COD 1528803) in space group I-42d, whose strongest bonds, judged by their lengths, form a three-dimensional network."]}, "run_times": {"this_property": ["r²SCAN+rVV10 single point with band energies, 2 runs (6 atoms, 72 k-points): 6 s (bands at 1 k-point) and 12 s (bands at 64 k-points) on 4 vCPUs (AMD EPYC).", "r²SCAN+rVV10 single point with band energies, 4 runs (6 atoms, 72 k-points): from 7 s to 10 s (both of those: bands at 320 k-points) on 16 vCPUs (AMD EPYC), summing to 36 s.", "BoltzTraP2, band interpolation and Boltzmann transport (6 atoms, 3 bands, 552 irreducible k-points): 5 s on 4 vCPUs (AMD EPYC).", "Together these used 11 vCPU-minutes."]}}